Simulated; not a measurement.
{"formula": "CaCo2O4", "space_group": "Pnma", "property": "dielectric response", "method": {"name": "r²SCAN+U (U = 2.3 eV on Co) perturbation theory, at 0 K", "program": "dft", "known_error": "In our tests against measurements, in r²SCAN without a U, electronic permittivities over 5, in transition metals' compounds, were typically 16% too high (12 crystals), and static ones under 20 in those compounds were 13% off (10, mostly measured at room temperature)."}, "notes": ["The indices and the reflectance, at normal incidence, hold well below the gap and above the vibrations, and the polarisability is by Clausius and Mossotti's relation. A single permittivity is a mean over directions, and the single index and the reflectance follow from the mean electronic permittivity. The principal indices are listed lowest first, and the birefringence is their spread.", "Tensors have x along a and y in the plane of a and b, and a Born tensor is that of the atom at its site's listed position, with a row for each direction of the field. An element's sites are numbered in the structure's order.", "The listed frequencies are harmonic, at Γ and transverse, with each degenerate set given once. Stability away from Γ wasn't calculated.", "The remaining notes are on the crystal's structure and ground state.", "A real form can lie above another if it is made at high pressure or temperature. DFT can also misrank two forms, as r²SCAN puts rutile above anatase, and hcp Co above bcc.", "In a compound of low-spin Fe, Co or Ni without moments, the gap in r²SCAN+U can be too wide as well as too narrow."], "caution": "Some of these results are doubtful; see the notes after them.", "structure": {"cell": {"a": 8.787, "b": 2.898, "c": 10.268}, "sites": [["Ca", "4c", 0.2386, 0.25, 0.1638], ["Co", "4c", 0.0559, 0.25, 0.3884], ["Co", "4c", 0.0839, 0.25, 0.9024], ["O", "4c", 0.0809, 0.25, 0.5719], ["O", "4c", 0.3023, 0.25, 0.8454], ["O", "4c", 0.3861, 0.25, 0.5238], ["O", "4c", 0.4688, 0.25, 0.2878]], "relaxed_in": "r²SCAN+U (U = 2.3 eV on Co)", "starting_structure": "a calculated one from the Materials Project"}, "values": {"static_permittivity": 10.3, "electronic_permittivity": 6.26, "ionic_permittivity": 4.06, "refractive_index": 2.5, "principal_refractive_indices": [2.419, 2.507, 2.578], "birefringence": 0.159, "reflectance_below_the_gap": 0.184, "electronic_polarisability_Å3_per_formula_unit": 9.94, "static_permittivity_tensor": [[10.2, 0, 0], [0, 10.3, 0], [0, 0, 10.5]], "electronic_permittivity_tensor": [[5.85, 0, 0], [0, 6.65, 0], [0, 0, 6.28]], "born_charges_e": [{"site": "Ca", "mean": 2.71, "tensor": [[3.01, 0, 0.02], [0, 2.28, 0], [0.08, 0, 2.84]]}, {"site": "Co1", "mean": 2.27, "tensor": [[1.66, 0, -0.43], [0, 2.63, 0], [-0.12, 0, 2.52]]}, {"site": "Co2", "mean": 2.23, "tensor": [[2.24, 0, -0.61], [0, 2.61, 0], [-0.41, 0, 1.84]]}, {"site": "O1", "mean": -1.82, "tensor": [[-1.65, 0, -0.01], [0, -2.06, 0], [-0.1, 0, -1.75]]}, {"site": "O2", "mean": -1.8, "tensor": [[-2.27, 0, -0.22], [0, -1.92, 0], [-0.15, 0, -1.22]]}, {"site": "O3", "mean": -1.82, "tensor": [[-1.68, 0, -0.01], [0, -1.99, 0], [0.04, 0, -1.8]]}, {"site": "O4", "mean": -1.76, "tensor": [[-1.31, 0, 0.16], [0, -1.56, 0], [0.45, 0, -2.42]]}], "infrared_active_frequencies_cm-1": [135, 142, 165, 192, 202, 219, 233, 234, 289, 301, 325, 334, 351, 379, 430, 471, 504, 535, 535, 536, 546, 565, 566, 585, 589, 606, 631, 635, 647, 651, 663, 674], "permittivity_that_each_adds": [0.01, 0.0, 0.01, 0.01, 0.0, 0.35, 0.01, 0.01, 0.55, 0.36, 0.17, 0.02, 0.05, 0.23, 0.0, 0.08, 0.0, 0.14, 0.04, 0.48, 0.02, 0.07, 0.1, 0.13, 0.49, 0.69, 0.0, 0.0, 0.02, 0.0, 0.04, 0.0], "other_optical_frequencies_cm-1": [139, 146, 152, 180, 189, 206, 206, 215, 216, 241, 247, 252, 253, 265, 283, 299, 310, 336, 355, 363, 367, 408, 414, 486, 499, 506, 515, 523, 526, 533, 533, 534, 539, 551, 551, 553, 554, 554, 567, 579, 591, 592, 594, 614, 639, 649, 657, 673, 686], "highest_polar_longitudinal_frequency_cm-1": 704}, "ground_state": {"method": "r²SCAN+U", "program": "dft", "energy_above_hull_meV_per_atom": 39, "magnetic_order": "none"}, "notes_on_the_results": {"notes": ["The k-mesh may be coarse for the vibrations. It wasn't refined further, since a small error in their forces would change the static permittivity by under 4%.", "Of the 4.06 that the ions add to the mean permittivity, 0.69 comes from the vibration at 606 cm⁻¹ (kinetic energy 69% O and 30% Co), 0.55 from that at 289 cm⁻¹ (77% Ca and 14% Co) and 0.49 from that at 589 cm⁻¹ (75% O and 24% Co). The lowest vibration that adds 0.1 or more is at 219 cm⁻¹ (79% Ca and 17% Co), and adds 0.35. The polar vibrations' mean frequency, weighted by what each adds and taken over inverse squares, is 374 cm⁻¹.", "The lowest optical vibration's kinetic energy is 53% Co, 26% O and 21% Ca, and the highest one's 89% O.", "The structure's symmetry forbids piezoelectricity.", "The remaining notes are on the crystal's structure and ground state.", "The crystal lies 39 meV per atom above another structure of this formula, one from the Materials Project in space group Pmmn."]}, "run_times": {"this_property": ["r²SCAN+U DFPT Γ-point phonons, permittivity and Born charges with their ground state (28 atoms, 81 k-points, further k-points of its own for the field's response): 3.0 min on 16 vCPUs (AMD EPYC)."]}}